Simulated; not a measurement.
{"formula": "K2SrBe2F8", "space_group": "R-3m", "property": "lattice thermal conductivity", "of": {"temperature_K": 300}, "method": {"name": "harmonic phonons by finite displacements in r²SCAN", "program": "Our DFT code for the forces and phonopy 4.13 for the interpolation, with our own scripts for the force constants and sums", "known_error": "In our tests of r²SCAN, 11 of 136 crystals with a measured structure had an imaginary mode, and in 7 crystals whose lowest mode was at 20i to 73i cm⁻¹, VASP's lay within 9 cm⁻¹ of it."}, "notes": ["Wavevectors q are in the reciprocal axes of the conventional cell.", "The remaining notes are on the crystal's structure and ground state.", "The gap of a halide in r²SCAN is typically 25 to 35% too narrow, by our tests."], "caution": "Some of these results are doubtful; see the notes after them.", "values": {"conductivity_W_per_m_K": null}, "structure": {"cell": {"a": 5.368, "c": 20.433}, "sites": [["K", "6c", 0, 0, 0.2016], ["Sr", "3a", 0, 0, 0], ["Be", "6c", 0, 0, 0.4024], ["F", "6c", 0, 0, 0.327], ["F", "18h", 0.1576, 0.8424, 0.573]], "relaxed_in": "r²SCAN", "starting_structure": "a calculated one from the Materials Project"}, "ground_state": {"method": "r²SCAN", "program": "our DFT code", "energy_above_hull_meV_per_atom": 0, "magnetic_order": "none"}, "notes_on_the_results": {"notes": ["No conductivity was calculated, since the Boltzmann equation needs every phonon to be real.", "There are imaginary modes at 4 of the 4 wavevectors that were calculated. The lowest calculated mode is 70i cm⁻¹ at q = (0, 0, 3/2). It has 62% of its kinetic energy on F and 37% on Sr, and moves the atoms mostly perpendicular to c. F moves furthest. So the crystal would distort at 0 K, unless zero-point motion prevents it. Heat can make such a structure stable, which harmonic phonons can't show."]}, "run_times": {"this_property": ["Our DFT code, r²SCAN single point, 13 runs (13 atoms, 128 k-points): 9 to 24 s each on 4 vCPUs (AMD EPYC), summing to 4.0 min.", "Our DFT code, r²SCAN single point, 32 runs (26 atoms, 64 k-points): 12 to 18 s each on 16 vCPUs (AMD EPYC), summing to 8.1 min.", "Our DFT code, r²SCAN DFPT permittivity and Born charges with their ground state (13 atoms, 108 k-points, further k-points of its own for the field's response): 9 s on 16 vCPUs (AMD EPYC).", "phonopy, phonon spectrum and thermal properties from given force constants (13 atoms): 8 s on 4 vCPUs (Intel Xeon).", "phonopy, phonon density of states from given force constants (13 atoms): 4 s on 4 vCPUs (Intel Xeon).", "Together these used 2.5 vCPU-hours."]}}